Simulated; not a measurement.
{"formula": "(VO)2(C2O4)(OH)2·2H2O", "space_group": "P-1", "property": "electric field gradients and quadrupole couplings", "method": {"name": "r²SCAN+U+rVV10 (U = 1 eV on V)", "program": "dft", "known_error": "In our tests on 74 crystals, none a known magnet or with a U, 83 quadrupole couplings lay typically 10% from the measured ones, but small ones can be far off, and in four salts with nearly degenerate d orbitals Fe's Mössbauer splittings were mostly 1.6 to 3 times too large."}, "notes": ["The gradients are for atoms at rest. Vzz is the tensor's principal value of largest size. A coupling is the size of eQVzz/h, for the isotope's tabulated quadrupole moment Q (Stone, IAEA, INDC(NDS)-0833, 2021). A site's number counts its element's sites in the structure's order.", "The gradients are those of the magnetic state, whose order, uneven filling of the orbitals or slight distortion can give a site a gradient or an asymmetry that the structure's symmetry forbids. Where it makes a site's atoms differ, the largest is given. An NQR line leaves out the hyperfine field of that order, which would split it.", "Our tests had no ²H. Where water or a CH₃, NH₃ or NH₄ group turns, a measured coupling is an average, and can be far smaller.", "The remaining notes are on the crystal's structure and ground state.", "r²SCAN+U+rVV10 can choose the wrong magnetic order, or give one to a crystal that really has none.", "A U can give moments to a compound with one d electron that really has none, as it does the metal SrVO₃, and VO₂, whose ions really pair."], "caution": "The crystal's structure or ground state is in some doubt; see the notes after the results.", "structure": {"cell": {"a": 5.114, "b": 5.582, "c": 7.134, "alpha": 76.1, "beta": 69.3, "gamma": 76.23}, "sites": [["V", "2i", 0.0584, 0.2089, 0.3122], ["H", "2i", 0.1666, 0.6378, 0.2936], ["H", "2i", 0.2351, 0.125, 0.6317], ["H", "2i", 0.4642, 0.4544, 0.2744], ["C", "2i", 0.4034, 0.0557, 0.9343], ["O", "2i", 0.064, 0.1283, 0.5972], ["O", "2i", 0.1649, 0.1743, 0.017], ["O", "2i", 0.241, 0.6101, 0.6668], ["O", "2i", 0.2898, 0.4902, 0.2343], ["O", "2i", 0.5024, 0.0187, 0.7537]], "relaxed_in": "r²SCAN+U+rVV10 (U = 1 eV on V)", "starting_structure": "a calculated one from the Materials Cloud three-dimensional crystals database, as copied in the data set Massive Atomic Diversity"}, "values": {"sites": {"V": {"Vzz_1e21_V_per_m2": 3.19, "asymmetry": 0.47, "Vzz_axis": "towards a neighbouring O", "isotope": "51V", "quadrupole_coupling_size_MHz": 4.01, "highest_NQR_line_MHz": 0.839}, "H1": {"Vzz_1e21_V_per_m2": 2.94, "asymmetry": 0.12, "isotope": "2H", "quadrupole_coupling_size_MHz": 0.203, "highest_NQR_line_MHz": 0.158}, "H2": {"Vzz_1e21_V_per_m2": 3.36, "asymmetry": 0.03, "isotope": "2H", "quadrupole_coupling_size_MHz": 0.232, "highest_NQR_line_MHz": 0.176}, "H3": {"Vzz_1e21_V_per_m2": 3.0, "asymmetry": 0.12, "isotope": "2H", "quadrupole_coupling_size_MHz": 0.208, "highest_NQR_line_MHz": 0.162}, "C": {"Vzz_1e21_V_per_m2": 3.54, "asymmetry": 0.34}, "O1": {"Vzz_1e21_V_per_m2": 8.84, "asymmetry": 0.45, "isotope": "17O", "quadrupole_coupling_size_MHz": 5.47, "highest_NQR_line_MHz": 1.58}, "O2": {"Vzz_1e21_V_per_m2": -10.4, "asymmetry": 0.78, "isotope": "17O", "quadrupole_coupling_size_MHz": 6.43, "highest_NQR_line_MHz": 1.76}, "O3": {"Vzz_1e21_V_per_m2": -2.43, "asymmetry": 0.65, "isotope": "17O", "quadrupole_coupling_size_MHz": 1.51, "highest_NQR_line_MHz": 0.422}, "O4": {"Vzz_1e21_V_per_m2": -11.9, "asymmetry": 0.67, "isotope": "17O", "quadrupole_coupling_size_MHz": 7.35, "highest_NQR_line_MHz": 2.05}, "O5": {"Vzz_1e21_V_per_m2": -10.4, "asymmetry": 0.75, "isotope": "17O", "quadrupole_coupling_size_MHz": 6.43, "highest_NQR_line_MHz": 1.77}}}, "ground_state": {"method": "r²SCAN+U+rVV10", "program": "dft", "energy_above_hull_meV_per_atom": 37, "magnetic_order": "antiferromagnetic", "kind_of_order_is_decided_in_this_method": false}, "notes_on_the_results": {"notes": ["By Löwdin's projections, V's d orbitals hold 3.22 electrons, and dxy + dx²−y² − (dxz + dyz)/2 − dz² is +0.30, with z along the axis of Vzz. These counts move charge from anions to cations, so they compare only between sites with like neighbours, and to about 0.03 electron. A positive imbalance makes Vzz more positive, but uneven p orbitals, which aren't counted, often outweigh it.", "The remaining notes are on the crystal's structure and ground state.", "The magnetic order is undecided, since the lowest states are too close to rank with confidence.", "The gap depends on the order: in r²SCAN+U+rVV10 and on the same k-points, another state, with a net moment of 1.0 μB per formula unit, has a gap that is 0.11 eV narrower.", "The electrons with a U may settle in several states, and this is the lowest that a search found in this cell."]}, "run_times": {"this_property": ["r²SCAN+U+rVV10 single point with electric field gradients (40 atoms, 140 k-points, spin-polarised): 73 s on 16 vCPUs (AMD EPYC).", "r²SCAN+U+rVV10 single point (40 atoms, 140 k-points, spin-polarised): 92 s on 16 vCPUs (AMD EPYC).", "Together these used 44 vCPU-minutes."]}}